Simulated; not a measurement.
{"reaction": "[Bi(H₂O)₈]³⁺ + C₂H₈N₂ ⇌ [Bi(C₂H₈N₂)(H₂O)₅]³⁺ + 3 H₂O", "what": "Binding of C₂H₈N₂, to give Bi(III) with 1 × ethylenediamine, at a net charge of +3", "ligand": {"name": "ethylenediamine", "as_a_neutral_molecule": "C₂H₈N₂", "SMILES_without_its_movable_protons,_and_with_its_donors_numbered": "[NH2:1]CC[NH2:2]"}, "about": "An equilibrium in water at 25 °C and infinite dilution, of the sort that decides what wet etches, cleans and polishes dissolve and keep in solution. A complex here has one central atom, and is given in its lowest form found, with whatever number of bound waters that has. Ions and ligands are crossed to fill series, so many of these species would really precipitate, polymerise or react further, or form too slowly to be seen, and none of that is considered.", "series": ["Binding of C₂H₈N₂, to give M(III) with 1 × ethylenediamine, at a net charge of +3", "Binding of L, with a charge of 0, to give Bi(III) with 1 × L, at a net charge of +3", "Binding of C₂H₈N₂, to give Bi(III) with n × ethylenediamine, at a net charge of +3"], "method": {"solvent": "There are two models of the water, both inside a continuum. The fuller one gives each solute 12 explicit outer waters, beyond any that are bound to its centre. The other has no outer waters. The continuum has no hydrogen bonds, and hydrates small or highly charged ions too weakly, so without outer waters a reaction that neutralises charge is often too favourable by many powers of ten.", "structures": "The learned potential OrbMol-v2, with a cheap continuum and corrections from DFT, searched the number of bound waters, the donors, the protons' places, the shape and the conformation. The lowest forms were then relaxed in B3LYP-D4 by PySCF, in C-PCM water with SMD's radii, with def2-SVP on H to F, def2-TZVP on heavier atoms (less the main groups' f functions), and diffuse functions on N, chalcogens and halogens. They were ranked by their free energy in ωB97M-V, the main method, less 8 kJ/mol for each bound water, which is our estimate of its gain from outer waters. The lowest was given outer waters, as were any close second and any likely form with one or two more bound waters, which may last only among outer ones. The lowest of those was then taken, by that method and the potential's vibrations, or by DFT's own where those were in doubt. It's used in every method. The model with no outer waters uses the form from which that cluster was begun, which needn't be its own lowest. Except under its clusters, a species is described below as it is with no outer waters.", "outer_waters": "The learned potential searched about 250 arrangements of the outer waters on that form, and B3LYP-D4 relaxed the whole of the likeliest cluster in which the solute keeps its protons and ligands. Its vibrations are from one-sided differences of DFT's forces, less the potential's estimate of their anharmonic error. A solute X has the chemical potential of X(H₂O)₁₂, less that of (H₂O)₁₂ at a twelfth of the liquid's concentration. One minimum so stands for the liquid's many arrangements. Bound waters may come off as it relaxes, which leaves more than 12 outer ones, and those further ones are subtracted at water's own chemical potential. The solute's conformation isn't searched again among the waters, so it may keep an inner hydrogen bond that they would really open. A free ligand, or an ion with only water's ligands, usually has the mean of two or three independent searches. Any CCSD(T) value with outer waters is ωB97M-V's, plus what CCSD(T) changes in the reaction without them, in which each proton is for this counted as H₃O⁺ less H₂O. There is none if a species has another form among the waters.", "free_energies": "All methods share the terms for nuclear motion: a rigid rotor with B3LYP-D4's unscaled harmonic vibrations, from differences of its forces, with Grimme's free-rotor entropy for modes under about 100 cm⁻¹. Small imaginary wavenumbers, which waters' nearly free turns often give, count as real. The terms include the spin's multiplicity and the symmetry number, which for a complex and its clusters is that of its donors on the nearest ideal polyhedron, halved if it's chiral and its ligand isn't. A linear complex has the whole molecule's, if that is larger. Other forms, conformers and orbital degeneracy aren't counted. Solutes are at 1 mol/L, and water is the pure liquid.", "energies": "Final energies are single points by PySCF, in the def2-TZVPD basis with density fitting, in SMD's continuum of water at 25 °C, with SMD18's radii for Br and I and at least 2 Å for each metal. Elements past Kr have def2's scalar-relativistic core potentials, and there is no other relativity, no spin–orbit coupling and no counterpoise correction. The second continuum is C-PCM, with 1.2 times the van der Waals radii (1.32 Å for H, and at least 2.4 Å for metals) and no surface tensions. The values in a vacuum are on the same structures. There most ions with two or more negative charges don't bind their last electrons, which only the basis holds in. CCSD(T) is a composite estimate of its basis limit in a vacuum, with ωB97M-V's solvation energy added: Hartree–Fock in quadruple zeta, MP2's correlation extrapolated from triple and quadruple zeta (both by PySCF), and Psi4's DLPNO-CCSD(T) less its local MP2 in triple zeta, with its normal cut-offs, but for a tight one on pairs and looser ones on triples. The bases are jun-cc-pV(n+d)Z for H, B to F and Al to Cl, cc-pwCVnZ for the d block, and aug-cc-pwCVnZ less its highest diffuse shell for the heavier p block, with core potentials from Cu on. The d block's outer cores and the heavier p block's d shells are correlated, and other cores are frozen. On 14 small reactions of ours, the local approximation was 0.014 eV (0.6% of their mean size) from canonical CCSD(T) on average, and at most 0.04 eV (3%), and bound every complex a little too weakly.", "water": "With outer waters, a water molecule's chemical potential is the step from (H₂O)₁₂ to (H₂O)₁₃, by the means of about 16 searches of each. Without them, it's that of one molecule in the continuum, at 55.34 mol/L.", "properties": "Charges, spins and Wiberg's bond orders are of ωB97M-V's orbitals in SMD, in intrinsic atomic orbitals that are built on the free atoms' Hartree–Fock orbitals. The frontier levels are that calculation's too, where the lowest empty one is often a diffuse state, and the dipole is about the centre of mass.", "tests": "Of 464 species that were searched again with twice the starts, 13 came out over 14 kJ/mol lower with outer waters, which is 2.5 powers of ten in a constant, and 13 as much higher. The largest fall was 25 kJ/mol. Of 925 searches of outer waters on ions that had several, 1 ended over 25 kJ/mol above their middle one, or the lower of two. Such a stray is left out, but wouldn't be noticed in a complex with a ligand, which nearly always has only one. In 189 reactions with no outer waters, ωB97M-V/def2-QZVPPD was 2.9 kJ/mol from the main method on average (4.2% of their free energies' mean size). In 189 reactions with no outer waters, ωB97M-V by Psi4 was 0.9 kJ/mol from the main method on average (1.3% of their free energies' mean size).", "runs": "The runs below include those on rival forms, whose warnings needn't apply to the forms that are used."}, "doubts": ["Some of these results are doubtful; see the notes after them."], "results": [{"model": "with 12 outer waters", "equation": "[Bi(H₂O)₈]³⁺ + C₂H₈N₂ ⇌ [Bi(C₂H₈N₂)(H₂O)₅]³⁺ + 3 H₂O", "known_error": "Against 553 binding constants that were measured, or follow from measured constants, ωB97M-V's values with 12 outer waters were 2.5 powers of ten off on average (50% of their mean size), with a mean error of +1.8. The other methods' average misses were: PBE0-D3(BJ) 3.3, r²SCAN-D4 2.9, CCSD(T) 2.5 (on 131). Between like-charged cases that differ only in the ion or the ligand, the 2741 changes were off by 67% of their measured mean size, and 92% of the 1754 of a power of ten or more had the right sign. Within one oxidation state, the 2708 changes were off by 67% of their measured mean size, and 92% of the 1736 of a power of ten or more had the right sign. The check of ωB97M-V, whose marks were 2 powers of ten, 50% and 85%, was missed. For the 172 with a ligand that we class, like this one, as binding by two donors, the mean error was +2.3, with a standard deviation of 1.8. For the 3 with this ion, the mean error was +3.4. For the 21 with this ligand, the mean error was +2.8, with a standard deviation of 1.6. Too few have this case's charges to give an error for those.", "scatter": "Independent searches of one solute's outer waters scatter by about 6 kJ/mol, which here is a standard deviation of about 1.4 in the value.", "log₁₀ K of binding": {"ωB97M-V": 10.5, "PBE0-D3(BJ)": 13.0, "r²SCAN-D4": 9.6, "CCSD(T)": 12.8}, "agreement": "The 4 methods agree in sign, and span 3.4, or 32% of ωB97M-V's value. They share the structures and the model of the water, whose errors aren't in that spread."}, {"model": "with no outer waters", "equation": "[Bi(H₂O)₈]³⁺ + C₂H₈N₂ ⇌ [Bi(C₂H₈N₂)(H₂O)₅]³⁺ + 3 H₂O", "known_error": "Against 553 binding constants that were measured, or follow from measured constants, ωB97M-V's values with no outer waters were 9.3 powers of ten off on average (185% of their mean size), with a mean error of +9.3. The other methods' average misses were: PBE0-D3(BJ) 10.0, r²SCAN-D4 10.1, LC-ωPBE-D3(BJ) 10.4, CCSD(T) 9.1 (on 188). Between like-charged cases that differ only in the ion or the ligand, the 2741 changes were off by 121% of their measured mean size, and 93% of the 1754 of a power of ten or more had the right sign. Within one oxidation state, the 2708 changes were off by 120% of their measured mean size, and 93% of the 1736 of a power of ten or more had the right sign. The check of ωB97M-V, whose marks were 2 powers of ten, 50% and 85%, was missed. For the 172 with a ligand that we class, like this one, as binding by two donors, the mean error was +9.8, with a standard deviation of 4.6. For the 3 with this ion, the mean error was +9.9. For the 21 with this ligand, the mean error was +5.5, with a standard deviation of 1.2. Too few have this case's charges to give an error for those.", "log₁₀ K of binding": {"ωB97M-V": 13.6, "PBE0-D3(BJ)": 15.4, "r²SCAN-D4": 13.1, "LC-ωPBE-D3(BJ)": 16.5, "CCSD(T)": 15.9}, "agreement": "The 5 methods agree in sign, and span 3.4, or 25% of ωB97M-V's value. They share the structures and the model of the water, whose errors aren't in that spread.", "in_another_continuum": {"ωB97M-V in C-PCM": 16.3}}], "free_energy's_parts_kJ_per_mol": {"ωB97M-V energy in a vacuum": -62.9, "ωB97M-V SMD solvation": 13.0, "B3LYP-D4 nuclear motion, with spin and symmetry": -27.6, "total with no outer waters": -77.5, "ωB97M-V change to the model with outer waters": 17.8, "total with 12 outer waters": -59.7}, "species": [{"species": "[Bi(H₂O)₈]³⁺", "spin": "singlet", "coordination_number": 8, "shape": "square antiprismatic", "bonds_to_the_centre": [{"donor": "H₂O", "B3LYP-D4_lengths_Å": [2.504, 2.509, 2.511, 2.514, 2.514, 2.516, 2.525, 2.53], "ωB97M-V_bond_orders": [0.24, 0.24, 0.23, 0.23, 0.23, 0.23, 0.23, 0.23]}], "ωB97M-V_charges_e": {"Bi": 1.86, "H₂O, on average": 0.14}, "most_positive_proton": {"on": "O", "ωB97M-V_charge_e": 0.435, "B3LYP-D4_bond_length_Å": 0.972}, "ωB97M-V_levels_eV": {"highest filled": -11.112, "lowest empty": 0.342}, "ωB97M-V_dipole_D": 4.78, "ωB97M-V_SMD_solvation_energy_kJ_per_mol": -1848.2, "CCSD_T1_diagnostic": 0.0111, "B3LYP-D4_zero_point_energy_kJ_per_mol": 506.8, "B3LYP-D4_symmetric_stretch_of_the_bonds_to_the_centre_cm⁻¹": 307, "symmetry_number": 8, "searched": {"relaxations by the learned potential": 264, "constitutions ranked by DFT": 14, "forms that DFT began to relax": 6}, "other_forms": [{"form": "[Bi(H₂O)₉]³⁺", "spin": "singlet", "shape": "tricapped trigonal prismatic", "donors": {"H₂O": 9}, "free_energy_above_it_with_no_outer_waters_kJ_per_mol": {"ωB97M-V": 1.1, "PBE0-D3(BJ)": 6.5, "r²SCAN-D4": 0.2, "LC-ωPBE-D3(BJ)": 7.2}}, {"form": "[Bi(H₂O)₇]³⁺", "spin": "singlet", "shape": "capped trigonal prismatic", "donors": {"H₂O": 7}, "free_energy_above_it_with_no_outer_waters_kJ_per_mol": {"ωB97M-V": 16.7, "PBE0-D3(BJ)": 12.4, "r²SCAN-D4": 18.5, "LC-ωPBE-D3(BJ)": 12.3}}], "forms_compared_with_outer_waters": {"about": "Each is from its own search, and as DFT left it. Their free energies are by ωB97M-V and the learned potential's vibrations, and are unsure by about 10 kJ/mol. ", "forms": [{"form": "[Bi(H₂O)₈]³⁺", "spin": "singlet", "shape": "square antiprismatic", "donors": {"H₂O": 8}, "free_energy_kJ_per_mol": 0}, {"form": "[Bi(H₂O)₈]³⁺", "spin": "singlet", "shape": "dodecahedral", "donors": {"H₂O": 8}, "free_energy_kJ_per_mol": 7}]}, "its_clusters_with_outer_waters": [{"hydrogen_bonds_given_to_the_outer_waters": 15, "hydrogen_bonds_taken_from_them": 6, "ωB97M-V_charge_on_them_e": 0.73, "B3LYP-D4_bonds_to_the_centre_Å": {"H₂O": [2.469, 2.471, 2.498, 2.564, 2.564, 2.583, 2.588, 2.599]}, "ωB97M-V_chemical_potential_less_that_with_no_outer_waters_kJ_per_mol": -25.7}, {"hydrogen_bonds_given_to_the_outer_waters": 16, "hydrogen_bonds_taken_from_them": 6, "ωB97M-V_charge_on_them_e": 0.73, "B3LYP-D4_bonds_to_the_centre_Å": {"H₂O": [2.464, 2.497, 2.508, 2.54, 2.566, 2.571, 2.582, 2.61]}, "ωB97M-V_chemical_potential_less_that_with_no_outer_waters_kJ_per_mol": -30.3}]}, {"species": "C₂H₈N₂", "spin": "singlet", "most_positive_proton": {"on": "N", "ωB97M-V_charge_e": 0.289, "B3LYP-D4_bond_length_Å": 1.022}, "ωB97M-V_most_negative_donor's_charge_e": -0.72, "ωB97M-V_levels_eV": {"highest filled": -8.885, "lowest empty": 1.43}, "ωB97M-V_dipole_D": 0.48, "ωB97M-V_SMD_solvation_energy_kJ_per_mol": -39.3, "CCSD_T1_diagnostic": 0.0093, "B3LYP-D4_zero_point_energy_kJ_per_mol": 288.7, "symmetry_number": 2, "searched": {"relaxations by the learned potential": 132, "constitutions ranked by DFT": 1, "forms that DFT began to relax": 5}, "its_clusters_with_outer_waters": [{"hydrogen_bonds_given_to_the_outer_waters": 0, "hydrogen_bonds_taken_from_them": 2, "ωB97M-V_charge_on_them_e": -0.24, "ωB97M-V_chemical_potential_less_that_with_no_outer_waters_kJ_per_mol": 13.5}, {"hydrogen_bonds_given_to_the_outer_waters": 1, "hydrogen_bonds_taken_from_them": 2, "ωB97M-V_charge_on_them_e": -0.2, "ωB97M-V_chemical_potential_less_that_with_no_outer_waters_kJ_per_mol": 15.6}, {"hydrogen_bonds_given_to_the_outer_waters": 1, "hydrogen_bonds_taken_from_them": 2, "ωB97M-V_charge_on_them_e": -0.24, "ωB97M-V_chemical_potential_less_that_with_no_outer_waters_kJ_per_mol": 13.2}]}, {"species": "[Bi(C₂H₈N₂)(H₂O)₅]³⁺", "spin": "singlet", "coordination_number": 7, "shape": "distorted pentagonal bipyramidal", "bonds_to_the_centre": [{"donor": "amine N of C₂H₈N₂", "B3LYP-D4_lengths_Å": [2.394, 2.417], "ωB97M-V_bond_orders": [0.48, 0.45]}, {"donor": "H₂O", "B3LYP-D4_lengths_Å": [2.473, 2.486, 2.618, 2.635, 2.67], "ωB97M-V_bond_orders": [0.26, 0.26, 0.18, 0.17, 0.16]}], "ωB97M-V_charges_e": {"Bi": 1.75, "C₂H₈N₂": 0.62, "H₂O, on average": 0.13}, "most_positive_proton": {"on": "O", "ωB97M-V_charge_e": 0.438, "B3LYP-D4_bond_length_Å": 0.973}, "ωB97M-V_levels_eV": {"highest filled": -10.766, "lowest empty": 0.363}, "ωB97M-V_dipole_D": 1.59, "ωB97M-V_SMD_solvation_energy_kJ_per_mol": -1782.0, "CCSD_T1_diagnostic": 0.0112, "B3LYP-D4_zero_point_energy_kJ_per_mol": 619.9, "symmetry_number": 1, "searched": {"relaxations by the learned potential": 352, "constitutions ranked by DFT": 39, "forms that DFT began to relax": 12}, "other_forms": [{"form": "[Bi(C₂H₉N₂)(OH)(H₂O)₄]³⁺", "spin": "singlet", "shape": "pentagonal pyramidal", "donors": {"amine N of C₂H₉N₂": 1, "H₂O": 4, "OH": 1}, "the_ligands'_movable_protons_are_on": {"amine N": 1}, "free_energy_above_it_with_no_outer_waters_kJ_per_mol": {"ωB97M-V": 5.6, "PBE0-D3(BJ)": 6.1, "r²SCAN-D4": 2.5, "LC-ωPBE-D3(BJ)": 7.1}}, {"form": "[Bi(C₂H₈N₂)(H₂O)₄]³⁺", "spin": "singlet", "shape": "octahedral", "donors": {"amine N of C₂H₈N₂": 2, "H₂O": 4}, "free_energy_above_it_with_no_outer_waters_kJ_per_mol": {"ωB97M-V": 4.8, "PBE0-D3(BJ)": 3.6, "r²SCAN-D4": 7.1, "LC-ωPBE-D3(BJ)": 1.4}}], "B3LYP-D4_harmonic_wavenumbers_cm⁻¹": "14i 51 63 75 80 88 94 98 107 114 127 137 147 172 175 187 196 206 229 237 239 287 302 322 352 364 374 429 444 446 451 465 508 511 602 612 636 687 884 886 980 1019 1065 1086 1096 1148 1268 1303 1329 1383 1422 1452 1459 1557 1565 1567 1571 1579 1580 1606 3078 3082 3136 3148 3460 3469 3533 3541 3711 3728 3743 3745 3749 3797 3806 3822 3824 3828", "B3LYP-D4_atoms_Å": "Bi 0.000 0.000 0.000; N -1.772 -1.550 -0.547; C -1.276 -2.939 -0.666; C 0.047 -2.942 -1.414; N 1.004 -2.052 -0.718; H -2.195 -1.242 -1.428; H -2.503 -1.481 0.167; H -2.009 -3.568 -1.192; H -1.142 -3.339 0.350; H -0.086 -2.562 -2.437; H 0.449 -3.964 -1.472; H 1.807 -1.829 -1.314; H 1.378 -2.504 0.123; O -2.271 1.304 0.298; O 2.100 -0.185 1.552; O 2.105 1.003 -1.301; O -0.670 -1.062 2.146; O -0.360 0.312 -2.427; H 2.473 1.771 -0.834; H -2.114 2.197 0.646; H 0.375 0.871 -2.735; H -1.591 -0.866 2.390; H 2.183 -1.003 2.070; H 2.918 -0.131 1.031; H -2.751 1.442 -0.536; H 2.849 0.385 -1.394; H -1.177 0.793 -2.648; H -0.133 -0.751 2.895", "forms_compared_with_outer_waters": {"about": "Each is from its own search, and as DFT left it. Their free energies are by ωB97M-V and the learned potential's vibrations, and are unsure by about 10 kJ/mol. ", "forms": [{"form": "[Bi(C₂H₈N₂)(H₂O)₅]³⁺", "spin": "singlet", "shape": "capped trigonal prismatic", "donors": {"amine N of C₂H₈N₂": 2, "H₂O": 5}, "free_energy_kJ_per_mol": 0}, {"form": "[Bi(C₂H₈N₂)(H₂O)₆]³⁺", "spin": "singlet", "shape": "dodecahedral", "donors": {"amine N of C₂H₈N₂": 2, "H₂O": 6}, "free_energy_kJ_per_mol": 1}, {"form": "[Bi(C₂H₉N₂)(OH)(H₂O)₅]³⁺", "spin": "singlet", "shape": "pentagonal bipyramidal", "donors": {"amine N of C₂H₉N₂": 1, "H₂O": 5, "OH": 1}, "the_ligands'_movable_protons_are_on": {"amine N": 1}, "free_energy_kJ_per_mol": 10}]}, "its_clusters_with_outer_waters": [{"hydrogen_bonds_given_to_the_outer_waters": 12, "hydrogen_bonds_taken_from_them": 4, "ωB97M-V_charge_on_them_e": 0.57, "B3LYP-D4_bonds_to_the_centre_Å": {"amine N of C₂H₈N₂": [2.417, 2.422], "H₂O": [2.419, 2.508, 2.577, 2.682, 2.781]}, "ωB97M-V_chemical_potential_less_that_with_no_outer_waters_kJ_per_mol": -23.3}], "the_first_cluster's_B3LYP-D4_atoms_Å": "Bi 0.000 0.000 0.000; N -1.869 -1.419 -0.581; C -1.455 -2.816 -0.838; C -0.162 -2.833 -1.638; N 0.873 -2.067 -0.913; H -2.330 -1.007 -1.402; H -2.554 -1.385 0.176; H -2.242 -3.359 -1.382; H -1.307 -3.308 0.134; H -0.312 -2.364 -2.621; H 0.167 -3.871 -1.799; H 1.668 -1.845 -1.519; H 1.236 -2.607 -0.117; O -2.043 1.361 0.785; O 2.219 -0.436 1.442; O 1.945 1.868 -0.679; O -0.588 -1.134 2.158; O -0.306 0.366 -2.372; H 1.690 2.640 -0.116; H -1.639 1.967 1.454; H 0.162 1.165 -2.728; H -1.565 -1.018 2.348; H 2.251 -1.394 1.659; H 3.057 -0.190 0.989; H -2.420 1.933 0.061; H 2.837 1.572 -0.397; H -1.268 0.458 -2.622; H -0.132 -0.584 2.840; O -0.677 4.262 -1.674; H -0.182 4.221 -0.824; H -0.106 3.769 -2.301; O 0.926 0.681 3.544; H 1.609 0.404 2.885; H 1.343 0.627 4.417; O 4.338 0.646 0.081; H 5.031 1.087 0.597; H 4.805 0.174 -0.627; O 1.066 2.566 -3.087; H 1.627 2.380 -2.291; H 1.659 2.617 -3.851; O -0.598 2.751 2.633; H -0.039 2.052 3.057; H -0.986 3.265 3.357; O 0.831 3.956 0.664; H 0.328 3.598 1.439; H 1.340 4.709 0.999; O -4.664 -2.428 1.188; H -4.092 -3.135 0.848; H -5.104 -2.074 0.399; O -3.153 -0.514 2.530; H -3.015 0.211 1.882; H -3.739 -1.164 2.079; O -5.100 4.479 -0.874; H -5.621 4.229 -0.094; H -5.738 4.470 -1.605; O -2.939 0.536 -2.701; H -3.058 1.415 -2.254; H -3.314 0.631 -3.589; O 1.443 -3.046 1.888; H 0.596 -2.626 2.145; H 1.658 -3.674 2.594; O -2.932 2.816 -1.268; H -3.704 3.417 -1.140; H -2.143 3.389 -1.459"}], "notes_on_the_results": {"doubts": ["C₂H₈N₂: In a cluster with outer waters: It has an imaginary wavenumber of 102i cm⁻¹, which was counted as real, so it may not be a minimum."]}, "run_times": ["a search by a learned potential (OrbMol-v2, with a cheap continuum), with single points by B3LYP-D4 in C-PCM water in PySCF, 4 runs (3 to 37 atoms): 18 to 753 s each on 8 vCPUs (AMD EPYC).", "relaxation of the likeliest forms by B3LYP-D4 in C-PCM water, in PySCF (28 atoms): 1,050 s on 8 vCPUs (AMD EPYC).", "a search by a learned potential (OrbMol-v2, with a cheap continuum), with single points and forces by B3LYP-D4 in C-PCM water in PySCF, 2 runs (28 to 34 atoms): 463 to 1,223 s each on 8 vCPUs (AMD EPYC).", "relaxation of the likeliest forms by B3LYP-D4 in C-PCM water, in PySCF, 2 runs (3 to 12 atoms): 17 to 76 s each on 4 vCPUs (AMD EPYC).", "vibrations by B3LYP-D4 in C-PCM water, in PySCF, 2 runs (3 to 12 atoms): 5 to 132 s each on 4 vCPUs (AMD EPYC).", "def2-TZVPD single points in PySCF, in four functionals in SMD water, and in ωB97M-V also in C-PCM and a vacuum, 15 runs (3 to 31 atoms): 11 to 1,350 s each on 4 vCPUs (AMD EPYC, Intel Xeon).", "vibrations by B3LYP-D4 in C-PCM water, in PySCF, 6 runs (22 to 28 atoms): 353 to 1,136 s each on 16 vCPUs (AMD EPYC, Intel Xeon).", "a search of outer waters by a learned potential (OrbMol-v2, with a cheap continuum), 10 runs (48 to 67 atoms): 456 to 1,553 s each on 32 vCPUs (AMD EPYC, Intel Xeon).", "relaxation with outer waters by B3LYP-D4 in C-PCM water, in PySCF, 9 runs (48 to 64 atoms): 734 to 1,397 s each on 16 vCPUs (AMD EPYC, Intel Xeon).", "def2-TZVPD single points in PySCF, in three functionals in SMD water, 7 runs (61 to 67 atoms): 803 to 1,316 s each on 32 vCPUs (AMD EPYC, Intel Xeon).", "vibrations with outer waters by B3LYP-D4 in C-PCM water, in PySCF, 12 runs (48 to 64 atoms): 1,394 to 3,044 s each on 32 vCPUs (AMD EPYC, Intel Xeon).", "def2-TZVPD single points in PySCF, in three functionals in SMD water, 3 runs (48 atoms): 549 to 678 s each on 16 vCPUs (AMD EPYC).", "relaxation of the likeliest forms by B3LYP-D4 in C-PCM water, in PySCF, 2 runs (34 atoms): 463 to 1,123 s each on 16 vCPUs (AMD EPYC, Intel Xeon).", "a search for forms with more bound waters by a learned potential (OrbMol-v2, with a cheap continuum), with single points by B3LYP-D4 in C-PCM water in PySCF (31 atoms): 90 s on 8 vCPUs (Intel Xeon).", "relaxation with outer waters by B3LYP-D4 in C-PCM water, in PySCF (67 atoms): 644 s on 32 vCPUs (AMD EPYC)."]}